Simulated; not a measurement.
{"formula": "MgScAlO4", "space_group": "R3m", "property": "infrared spectrum", "method": {"name": "r²SCAN, from the harmonic vibrations at Γ and the Born charges", "program": "dft", "known_error": "In our tests of r²SCAN on 200 measured infrared and Raman lines of 41 crystals, half of the frequencies were within 1.6% and nine in ten within 7%, soft ones worst, but no intensity was compared with a measurement."}, "notes": ["By symmetry, the optical modes are 6A1 + 6E, seen in both Raman and infrared spectra.", "Only a few kinds of bond are examined in naming a mode's motion, so it may also stretch others.", "The lines are at their harmonic, transverse frequencies. Stability away from Γ wasn't calculated. Intensities are areas, averaged over directions and for a mole of the formula as it's written. A relative one has the largest as 100. Brackets give the direction of the field that is absorbed. Only the main shares of the kinetic energy are given.", "The remaining notes are on the crystal's structure and ground state.", "The gap in r²SCAN is typically 20 to 30% too narrow, by our tests."], "values": {"infrared_active_lines": 12, "strongest_line_cm-1": 329, "its_intensity_km_per_mol": 2030, "total_intensity_km_per_mol": 5623, "highest_polar_longitudinal_frequency_cm-1": 811, "lines": [{"frequency_cm-1": 147, "symmetry": "E (⊥ c)", "relative_intensity": 1, "raman_active": true, "kinetic_energy": "Sc 44%, O 26%, Mg 21%"}, {"frequency_cm-1": 242, "symmetry": "A1 (∥ c)", "relative_intensity": 20, "raman_active": true, "kinetic_energy": "O 48%, Sc 38%"}, {"frequency_cm-1": 250, "symmetry": "E (⊥ c)", "relative_intensity": 1, "raman_active": true, "kinetic_energy": "Al 39%, Mg 32%, O 26%"}, {"frequency_cm-1": 329, "symmetry": "E (⊥ c)", "relative_intensity": 100, "raman_active": true, "kinetic_energy": "O 74%, Sc 23%"}, {"frequency_cm-1": 361, "symmetry": "A1 (∥ c)", "relative_intensity": 3, "raman_active": true, "kinetic_energy": "Mg 62%, Sc 19%, O 18%"}, {"frequency_cm-1": 426, "symmetry": "E (⊥ c)", "relative_intensity": 15, "raman_active": true, "kinetic_energy": "O 94%"}, {"frequency_cm-1": 502, "symmetry": "A1 (∥ c)", "relative_intensity": 50, "raman_active": true, "kinetic_energy": "O 54%, Al 44%"}, {"frequency_cm-1": 575, "symmetry": "E (⊥ c)", "relative_intensity": 74, "raman_active": true, "kinetic_energy": "O 64%, Al 19%, Mg 17%", "motion": "stretches Al–O and Mg–O"}, {"frequency_cm-1": 601, "symmetry": "E (⊥ c)", "relative_intensity": 0, "raman_active": true, "kinetic_energy": "O 76%", "motion": "stretches Mg–O and Al–O"}, {"frequency_cm-1": 602, "symmetry": "A1 (∥ c)", "relative_intensity": 9, "raman_active": true, "kinetic_energy": "O 89%"}, {"frequency_cm-1": 677, "symmetry": "A1 (∥ c)", "relative_intensity": 0, "raman_active": true, "kinetic_energy": "O 76%"}, {"frequency_cm-1": 735, "symmetry": "A1 (∥ c)", "relative_intensity": 4, "raman_active": true, "kinetic_energy": "O 74%, Al 19%", "motion": "stretches Al–O"}]}, "structure": {"cell": {"a": 3.241, "c": 24.816}, "sites": [["Mg", "3a", 0, 0, 0], ["Sc", "3a", 0, 0, 0.2125], ["Al", "3a", 0, 0, 0.4301], ["O", "3a", 0, 0, 0.0959], ["O", "3a", 0, 0, 0.355], ["O", "3a", 0, 0, 0.5046], ["O", "3a", 0, 0, 0.9203]], "relaxed_in": "r²SCAN", "starting_structure": "a calculated one from the Materials Project"}, "ground_state": {"method": "r²SCAN", "program": "dft", "energy_above_hull_meV_per_atom": 54, "magnetic_order": "none"}, "notes_on_the_results": {"notes": ["The Born charges, as means over directions and each element's atoms, are 1.98 for Mg, 3.67 for Sc, 2.85 for Al and −2.12 for O. A line's dipole needn't follow from the mean Born charges, since their principal values run from 2.64 to 4.18 for Sc and from −2.50 to −1.72 for O."]}, "run_times": {"this_property": ["r²SCAN DFPT Γ-point phonons, permittivity and Born charges with their ground state (7 atoms, 121 k-points, further k-points of its own for the field's response): 21 s on 4 vCPUs (Intel Xeon 6975P-C)."]}}